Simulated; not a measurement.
{"formula": "Rb2LiNbSe4", "space_group": "Fddd", "property": "band gap", "method": {"name": "HSE06, without phonons or spin–orbit coupling, but for the values that name the coupling", "program": "dft", "known_error": "In our tests on 150 semiconductors to which it gave 1 to 4 eV, HSE06 missed the measured gap by 0.3 eV on average, and was up to about 1 eV too narrow in ionic ones."}, "notes": ["HSE06's band edges were sought on its k-mesh, at points where the ground state's bands lie at or near their edges, and where its own levels pointed to a narrower gap. So a place that symmetry doesn't fix is usually taken from those bands, and is only rough.", "Coordinates of k are in the reciprocal axes of the conventional cell."], "structure": {"origin_choice": 2, "cell": {"a": 6.035, "b": 13.638, "c": 24.532}, "sites": [["Rb", "16g", 0.125, 0.125, 0.3026], ["Li", "8a", 0.125, 0.125, 0.125], ["Nb", "8b", 0.125, 0.125, 0.625], ["Se", "32h", 0.1104, 0.273, 0.82]], "relaxed_in": "r²SCAN+rVV10", "starting_structure": "a calculated one from the Alexandria database"}, "values": {"band_gap_eV": 2.46, "gap_type": "indirect", "valence_top_at": "near k = (0.52, 0, 0)", "conduction_bottom_at": "Γ", "least_direct_gap_eV": 2.53, "least_direct_gap_at": "Γ", "band_gap_with_spin_orbit_eV": 2.45}, "ground_state": {"method": "r²SCAN+rVV10", "program": "dft", "energy_above_hull_meV_per_atom": 23, "band_gap_eV": 1.95, "magnetic_order": "none"}, "notes_on_the_results": {"notes": ["The gap with spin–orbit coupling is HSE06's, less the 0.01 eV that the coupling takes from the gap in r²SCAN on this structure.", "The remaining notes are on the crystal's structure and ground state.", "The crystal lies 23 meV per atom above another structure of this formula, one built by analogy with a form of Cs₂LiNbSe₄, in space group Fddd too but with its atoms arranged differently."]}, "run_times": {"this_property": ["HSE06 single point with band energies (16 atoms, 24 k-points, bands at 2 k-points): 24 s on 32 vCPUs (AMD EPYC).", "r²SCAN single point, 2 runs (16 atoms): 19 s (20 k-points) and 19 s (80 k-points) on 4 vCPUs (Intel Xeon).", "r²SCAN single point with band energies, 3 runs (16 atoms, 20 k-points): from 21 s (bands at 27 k-points) to 24 s (bands at 45 k-points) on 4 vCPUs, summing to 68 s.", "r²SCAN+SOC single point with band energies (16 atoms, 20 k-points, with a search for the band edges over many further k-points): 25 s on 16 vCPUs (Intel Xeon).", "Together these used 27 vCPU-minutes.", "Of these, the runs added for a study of the band edges with spin–orbit coupling (methods run: r²SCAN, r²SCAN+SOC) used 14 vCPU-minutes.", "A calculation may also rest on runs that weren't added for it."]}}